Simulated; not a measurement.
{"material": "perovskite SrTiO₃ with 1 Hf for Ti in 4 formula units, as a (110) film at 0% biaxial strain", "wanted": "its permittivity, soft modes and gap, as a capacitor's dielectric", "series": ["perovskite SrTiO₃ with 1 Hf for Ti in 4 formula units, as a (hkl) film at 0% biaxial strain: the film's plane changes", "perovskite SrTiO₃ with 1 M for Ti in 4 formula units, as a (110) film at 0% biaxial strain: M changes", "perovskite SrTiO₃ with 1 Hf for Ti in 4 formula units, as a (110) film under biaxial strain: the strain changes"], "method": "Plane-wave PAW DFT in VASP 6.6.1 (a patched build, r10), at 0 K and without spin, in a neutral periodic cell, Sr₄Ti₃HfO₁₂. It has a cutoff of 600 eV, mostly the GW potentials, a correction for Pulay stress, and 16 k-points, moved a quarter of a step off Γ. The learned potential PET-MAD searched for distortions from 33 shaken starts, and PBEsol relaxed its lowest 3 minima and went on from the lowest. Each functional relaxed the atoms and the lattice itself, and went on downhill wherever a vibration at Γ was unstable, alone or with a strain, whose stiffness was taken from the learned potential. So only distortions with this cell's period were tried. The film is a bulk cell with no surfaces, which can stretch and shear out of its plane. Its strain is counted from the stress-free cell's lattice in the same functional, made cubic at its own volume, and is positive in tension. Force constants are by central differences: along all 57 directions in PBEsol, and along the soft and polar ones (16 in r²SCAN+rVV10 and 17 in the LDA) in the others, with PBEsol's between the rest. Optical permittivities and Born charges are by perturbation theory, which VASP doesn't have for meta-GGAs. So each permittivity that is labelled r²SCAN+rVV10 has that functional's structure and forces, but PBEsol's optical part and Born charges on that structure. For fields of 1 MV/cm, the atoms are relaxed at fixed strain under the field's forces on their zero-field Born charges, with the symmetry that the field leaves. Gaps are on a finer mesh through Γ. A hybrid's is for the r²SCAN+rVV10 structure, as PBEsol's gap there plus the hybrid's change from it on a coarse mesh. The dielectric-dependent hybrid is PBE0 with its share of exact exchange set to 1 over PBEsol's mean optical permittivity there.", "definitions": "Permittivities are relative and at fixed strain, for one domain with classical ions at 0 K, and have no part from moving walls, hopping defects or carriers. a, b and c are the conventional axes of the ideal perovskite structure, as this cell deforms them. Where it shears them, values along a, b and c are along the three perpendicular directions that lie nearest to them. A mean is a third of the trace. A numerical range is for every force constant being 0.1 eV/Å² stiffer or softer, and a permittivity is given as over a value where a direction that carries a dipole is too flat to resolve. The permittivity between two fields is the change in electric displacement over the change in field, each applied to the relaxed cell. An axis's soft mode is the lowest transverse vibration that gives at least a tenth of the ions' permittivity along it, or else the one that gives most. Where several give about a tenth, a slight change in the forces can change which that is. Even with no strain, a film's plane can split equal vibrations, and so their share. A negative frequency is an imaginary one. A polar distortion is one that allows a polarisation which the ions on their ideal sites wouldn't, and may be only a dopant's off-centring. Shifts are from the nearest ideal sites, less the anions' mean shift. Their polarisation has no part from the electrons, and includes that of the atoms that move around a dopant or vacancy, which isn't ferroelectricity. Space groups hold within 0.012 Å, and coordinations are Hoppe's effective ones. A cell's framework is the bonds of the cations on Ti's sites, up to 1.3 times each one's mean length. The cell counts as its phase while it keeps most of the ideal framework's bonds, gains few others, and keeps roughly its shape, so it may be tilted, distorted, or rebuilt around a dopant.", "known_errors": ["Against measurements, where the first method is judged by marks that were set beforehand. In these checks alone, a cell with any polar distortion counts as having a 1/ε of 0, since none of the measured crystals is ferroelectric.", "1/ε of titanates and KTaO₃ at room temperature, in r²SCAN+rVV10, PBEsol and the LDA: 5 values are off by a mean 46%, 61% and 32%, or with signs −43%, −61% and −12% (mark 20%). That misses. Scored again afterwards, with each polar cell's own permittivity: 5 values are off by a mean 36%, 42% and 32%, or with signs −33%, −41% and −12%.", "1/ε of rutile, titanates and BaZrO₃ under 50 K, in r²SCAN+rVV10, PBEsol and the LDA: 6 values are off by a mean 32%, 49% and 31%, or with signs −27%, −49% and −2.7% (mark 20%). That misses.", "1/ε between undoped oxides or their axes, in r²SCAN+rVV10, PBEsol and the LDA: 20 changes are off by 23%, 24% and 26% of their mean size (mark 50%); the sign is right in 20, 20 and 20 of 20 (mark 80%). That passes. Scored again afterwards, with each polar cell's own permittivity: 20 changes are off by 24%, 26% and 26% of their mean size; the sign is right in 20, 19 and 20 of 20.", "1/ε with doping or alloying, in rutile, perovskites and MgO, where Al in rutile has only a sign, in r²SCAN+rVV10, PBEsol and the LDA: 7 changes are off by 132%, 122% and 136% of their mean size (mark 50%); the sign is right in 8, 5 and 7 of 10 (mark 80%). That misses. Scored again afterwards, with each polar cell's own permittivity: 7 changes are off by 62%, 72% and 63% of their mean size; the sign is right in 8, 6 and 7 of 10.", "Whether a crystal, alloy or strained film is ferroelectric when cold, in r²SCAN+rVV10, PBEsol and the LDA: it's right in 17, 15 and 17 of 19 (mark 80%). That passes.", "Anatase's soft mode under strain, with no measurement on strained rutile, in r²SCAN+rVV10, PBEsol and the LDA: 3 changes are off by 113%, 121% and 62% of their mean size (mark 50%); the sign is right in 3, 3 and 3 of 3 (mark 100%). That misses.", "SrTiO₃'s permittivity between ±1 MV/cm at room temperature, from a fit that is probably extrapolated, and which of two directions in rutile a field lowers more, in r²SCAN+rVV10, PBEsol and the LDA: 1 value is off by 39%, 54% and 17%, or with signs 39%, 54% and 17% (mark 30%); the sign is right in 1, 1 and 1 of 1 (mark 100%). That misses.", "Undoped oxides' soft modes at room temperature, in r²SCAN+rVV10, PBEsol and the LDA: 11 values are off by a mean 17%, 27% and 15%, or with signs −14%, −27% and −9% (mark 15%). That misses.", "Lattice constants from rutile to RuO₂, IrO₂ and SnO₂, in r²SCAN+rVV10, PBEsol and the LDA: 6 changes are off by 10%, 17% and 16% of their mean size (mark 20%); the sign is right in 6, 6 and 6 of 6 (mark 100%). That passes.", "Undoped oxides' lattice constants at room temperature, in r²SCAN+rVV10, PBEsol and the LDA: 12 values are off by a mean 0.2%, 0.3% and 1.2%, or with signs −0.2%, −0.3% and −1.2% (mark 0.5%). That passes.", "Undoped oxides' optical permittivity, which for the first method is PBEsol's on its structure, in r²SCAN+rVV10, PBEsol and the LDA: 7 values are off by a mean 15%, 16% and 15%, or with signs 15%, 16% and 15% (mark 10%). That misses.", "Undoped oxides' gaps, mostly optical ones, in HSE06, the dielectric-dependent hybrid, r²SCAN+rVV10, PBEsol and the LDA: 18 values are off by a mean 8%, 6%, 29%, 42% and 40%, or with signs −2.6%, 3.0%, −29%, −42% and −40% (mark 10%); 11 changes are off by 38%, 20%, 38%, 48% and 43% of their mean size (mark 50%); the sign is right in 10, 11, 10, 9 and 10 of 11 (mark 80%). That passes.", "Undoped SrTiO₃ is slightly ferroelectric here in r²SCAN+rVV10 and PBEsol, but not in the LDA, so a change that undoes this can raise its permittivity. The real crystal isn't polar even when cold, because of its ions' quantum motion, which is left out here.", "A ferroelectric cell's permittivity is that of one frozen domain. So a dopant or strain that makes it more polar can lower it here, and yet raise it at room temperature, by bringing the Curie point nearer. No such permittivity has a check against measurements.", "A finer k-mesh moved a soft mode's force constant by up to 0.1 eV/Å² in rutile, anatase and SrTiO₃, which is about 3% of a permittivity of 100, and 30% of one of 1,000. Equivalent axes can differ by as much. Four cases were repeated whole on finer meshes, which moved their gaps by under 1%.", "In the first 63 repeats in Quantum ESPRESSO, with other potentials, PBEsol's 1/ε differed by a median 3%. Soft crystals differed more: KTaO₃'s permittivity was about 330 here and 2,500 there, and BaO's 109 and 75.", "A doped cell is one arrangement, and not an average over them. So the arrangement, and the cell's shape, can decide the sign of a change, and of a trend with the share.", "The learned potential slightly favours polar forms. Of the first 135 cells that were searched again from another seed, two ended lower, by 1 and 4 meV per formula unit. "], "doubts": ["Some of these results are doubtful; see the notes after them."], "static_permittivity_normal_to_the_film": {"r²SCAN+rVV10": 93.2, "PBEsol": 82.6, "LDA": 162}, "static_permittivity_along_a_b_c": {"r²SCAN+rVV10": [103, 112, 58.2], "PBEsol": [84.6, 97.6, 54.3], "LDA": [164, 152, 71.7]}, "mean_static_permittivity": {"r²SCAN+rVV10": 91.3, "PBEsol": 78.8, "LDA": 129}, "principal_static_permittivities": {"r²SCAN+rVV10": [58.2, 92.6, 123], "PBEsol": [54.0, 80.4, 102], "LDA": [71.0, 151, 165]}, "optical_permittivity_along_a_b_c": {"PBEsol on the r²SCAN+rVV10 structure": [5.57, 5.57, 5.54], "PBEsol": [5.52, 5.53, 5.48], "LDA": [5.66, 5.66, 5.62]}, "normal to the film": {"static_permittivity's_numerical_range": {"r²SCAN+rVV10": [87.4, 103], "PBEsol": [76.8, "no upper bound"], "LDA": [139, "no upper bound"]}, "permittivity_between_fields_of_±1_MV_per_cm": {"r²SCAN+rVV10": 207, "PBEsol": 232, "LDA": 208}, "polarisation_gained_in_each_field_uC_per_cm2": {"r²SCAN+rVV10": [30.22, 6.23], "PBEsol": [34.94, 5.88], "LDA": [27.89, 8.81]}, "energy_stored_in_each_field_J_per_cm3": {"r²SCAN+rVV10": [5.92, 2.88], "PBEsol": [9.03, 2.75], "LDA": [3.93, 3.84]}}, "soft_mode_along_a_b_c_per_cm": {"r²SCAN+rVV10": [95, 31, 141], "PBEsol": [90, 32, 221], "LDA": [87, 40, 133]}, "its_share_of_the_ions'_permittivity": {"r²SCAN+rVV10": [0.18, 0.1, 0.12], "PBEsol": [0.12, 0.16, 0.38], "LDA": [0.2, 0.13, 0.15]}, "the_cell's_lowest_and_highest_optical_vibration_per_cm": {"PBEsol": [32, 833]}, "gap_eV": {"r²SCAN+rVV10": 2.65, "PBEsol": 2.34, "LDA": 2.17, "HSE06": 3.78, "dielectric-dependent hybrid": 3.89}, "dielectric-dependent_hybrid's_share_of_exact_exchange": 0.18, "space_group": {"r²SCAN+rVV10": "P1, with a polar distortion", "PBEsol": "P1, with a polar distortion", "LDA": "P1, with a polar distortion"}, "a_b_c_A": {"r²SCAN+rVV10": [3.939, 3.945, 3.946], "PBEsol": [3.934, 3.942, 3.942], "LDA": [3.89, 3.909, 3.903]}, "angles_deg": {"r²SCAN+rVV10": [89.9, 89.9, 90.1], "PBEsol": [89.9, 89.9, 90.1], "LDA": [89.8, 89.8, 90.1]}, "volume_per_formula_unit_A3": {"r²SCAN+rVV10": 61.32, "PBEsol": 61.13, "LDA": 59.34}, "mean_polar_shift_of_Ti_along_a_b_c_A": {"r²SCAN+rVV10": [-0.046, -0.047, 0.064], "PBEsol": [-0.057, -0.058, 0.075], "LDA": [-0.032, -0.037, 0.056]}, "polarisation_of_the_ions'_shifts_by_formal_charges_uC_per_cm2": {"r²SCAN+rVV10": 11.2, "PBEsol": 14.0, "LDA": 9.3}, "mean_angle_at_the_anions_that_join_octahedra_deg": {"r²SCAN+rVV10": 167.5, "PBEsol": 165.8, "LDA": 165.7}, "as_a_film": {"normal_along_a_b_c": [0.71, 0.71, 0.0], "mean_stress_in_the_plane_GPa": {"r²SCAN+rVV10": -0.8, "PBEsol": -0.7, "LDA": -0.8}, "energy_over_the_stress-free_cell_meV_per_formula_unit": {"r²SCAN+rVV10": 3.9, "PBEsol": 2.7, "LDA": 4.1}}, "what_explains_them_in_r²SCAN+rVV10": {"by_element": {"Sr": {"mean_bond_A": 2.733, "shortest_bond_A": 2.538, "coordination": 10.7, "largest_shift_A": 0.1, "mean_PBEsol_born_charge_along_a_b_c_e": [2.51, 2.53, 2.58]}, "Hf": {"mean_bond_A": 2.052, "shortest_bond_A": 2.037, "coordination": 6.0, "largest_shift_A": 0.03, "mean_PBEsol_born_charge_along_a_b_c_e": [6.39, 6.39, 6.51]}, "Ti": {"mean_bond_A": 1.949, "shortest_bond_A": 1.87, "coordination": 5.8, "largest_shift_A": 0.12, "mean_PBEsol_born_charge_along_a_b_c_e": [6.58, 6.58, 6.48]}, "O": {"largest_shift_A": 0.35, "mean_PBEsol_born_charge_along_a_b_c_e": [-3.02, -3.02, -3.02]}}, "framework's_bonds": {"ideal": 24, "lost": 0, "new": 0}, "valence_edge": {"over_the_mean_potential_at_the_oxygen_cores_eV": 121.99, "elements'_shares": {"O": 0.97}}, "conduction_edge": {"over_the_mean_potential_at_the_oxygen_cores_eV": 124.64, "elements'_shares": {"Ti": 0.92, "O": 0.06}}}, "changes": {"from": "perovskite SrTiO₃ with 1 Hf for Ti in 4 formula units, stress-free", "1000 over the mean static permittivity": {"r²SCAN+rVV10": 6.2, "PBEsol": 2.4, "LDA": 3.0, "methods_agree_on_the_sign": "yes"}, "the gap, in eV": {"r²SCAN+rVV10": 0.14, "PBEsol": 0.11, "LDA": 0.08, "HSE06": 0.14, "dielectric-dependent hybrid": 0.15, "methods_agree_on_the_sign": "yes"}}, "r²SCAN+rVV10_structure": {"cell_A": [[3.933, 3.945, 0.016], [3.946, -3.946, 0.0], [0.0, 0.0, -7.891]], "fractional_positions": {"Sr": "0.0002 0.9978 0.4895; 0.9900 0.0010 0.0058; 0.4976 0.5013 0.4897; 0.4922 0.5002 0.0054", "Hf": "0.9995 0.4996 0.7501", "Ti": "0.9881 0.5000 0.2502; 0.4989 0.9994 0.7404; 0.4886 0.0008 0.2416", "O": "0.0118 0.5283 0.4929; 0.0004 0.4715 0.0094; 0.2998 0.2833 0.7416; 0.4953 0.9739 0.5016; 0.2480 0.2420 0.2619; 0.5109 0.0267 0.0059; 0.2192 0.7969 0.7688; 0.2615 0.7448 0.2358; 0.7854 0.2016 0.7363; 0.7043 0.7170 0.7629; 0.7476 0.2577 0.2680; 0.7609 0.7560 0.2422"}}, "notes_on_the_results": {"doubts": ["In PBEsol and the LDA a vibration that carries a dipole is so soft that the static permittivity normal to the film is uncertain by more than 20%.", "The dopants have one of several orientations to the film, the same at every strain. In the stress-free cell, PBEsol's permittivity is 112 normal to this plane, and 83.7 to 128 over the planes that are equivalent without dopants or distortions.", "In r²SCAN+rVV10, PBEsol and the LDA a field of 1 MV/cm seems to switch the cell to another polarisation or form, which may even lie slightly lower, so the permittivity between the fields includes that jump, and may not be reversible.", "In r²SCAN+rVV10, PBEsol and the LDA the cell is polar, so its permittivity may be a frozen ferroelectric's, and far from that at room temperature."]}, "run_times": ["a search with the learned potential PET-MAD, 2 runs (20 atoms): 65 to 139 s each on 16 vCPUs (AMD EPYC, Intel Xeon).", "PBEsol relaxation in VASP, 7 runs (20 atoms): 203 to 482 s each on 16 vCPUs (AMD EPYC, Intel Xeon).", "PBEsol forces on displaced atoms in VASP, 14 runs (20 atoms): 642 to 1,220 s each on 16 vCPUs (AMD EPYC, Intel Xeon).", "r²SCAN+rVV10 relaxation in VASP, 5 runs (20 atoms): 313 to 1,285 s each on 16 vCPUs (AMD EPYC, Intel Xeon).", "PBEsol permittivity and Born charges by perturbation theory in VASP, 3 runs (20 atoms): 606 to 957 s each on 16 vCPUs (AMD EPYC, Intel Xeon).", "r²SCAN+rVV10 forces on displaced atoms in VASP, 16 runs (20 atoms): 603 to 1,258 s each on 16 vCPUs (AMD EPYC, Intel Xeon).", "r²SCAN+rVV10 relaxation under constant forces in VASP, 5 runs (20 atoms): 892 to 1,544 s each on 16 vCPUs (AMD EPYC, Intel Xeon).", "r²SCAN+rVV10 levels on a fine mesh in VASP (20 atoms): 381 s on 16 vCPUs (AMD EPYC).", "PBEsol relaxation under constant forces in VASP, 2 runs (20 atoms): 222 to 1,125 s each on 16 vCPUs (AMD EPYC).", "PBEsol levels on a fine mesh in VASP, 3 runs (20 atoms): 181 to 279 s each on 16 vCPUs (AMD EPYC).", "LDA relaxation in VASP, 2 runs (20 atoms): 346 to 380 s each on 16 vCPUs (AMD EPYC, Intel Xeon).", "LDA forces on displaced atoms in VASP, 7 runs (20 atoms): 157 to 692 s each on 16 vCPUs (AMD EPYC, Intel Xeon).", "LDA permittivity and Born charges by perturbation theory in VASP (20 atoms): 491 s on 16 vCPUs (Intel Xeon).", "LDA relaxation under constant forces in VASP, 2 runs (20 atoms): 274 to 888 s each on 16 vCPUs (AMD EPYC, Intel Xeon).", "LDA levels on a fine mesh in VASP (20 atoms): 190 s on 16 vCPUs (AMD EPYC).", "HSE06 single point in VASP, 2 runs (20 atoms): 535 to 544 s each on 32 vCPUs (AMD EPYC).", "dielectric-dependent hybrid single point in VASP (20 atoms): 614 s on 32 vCPUs (AMD EPYC)."]}